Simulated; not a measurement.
{"formula": "KLiMoO4·H2O", "space_group": "Pbca", "property": "spin–orbit splittings at the band edges", "method": {"name": "r²SCAN with spin–orbit coupling", "program": "dft", "known_error": "In our tests on 11 semiconductors with no atom heavier than tellurium, r²SCAN's split-off energies were typically 5% under the measured ones (in Carrier and Wei, arXiv:cond-mat/0403409), while its gaps are usually too narrow, and its spin splittings have had only one test against measurement (Sakano et al., arXiv:1205.3005)."}, "notes": ["The bands, and so the gap, were made self-consistent with spin–orbit coupling, with no atom moved.", "The crystal has an inversion, which with time reversal keeps every level twofold, so no band's spins are split.", "Coordinates of k are in the reciprocal axes of the conventional cell.", "The remaining notes are on the crystal's structure and ground state.", "In a wide-gap oxide of Ti, V, Nb, Ta, Mo or W, the gap in r²SCAN is typically 0 to 15% below the measured edge of absorption, by our tests."], "structure": {"cell": {"a": 7.675, "b": 12.818, "c": 10.601}, "sites": [["K", "8c", 0.1874, 0.133, 0.1969], ["Li", "8c", 0.0127, 0.1766, 0.9314], ["Mo", "8c", 0.0632, 0.6243, 0.8696], ["O", "8c", 0.0327, 0.005, 0.6681], ["O", "8c", 0.0659, 0.1944, 0.5192], ["O", "8c", 0.0809, 0.7027, 0.7324], ["O", "8c", 0.139, 0.6048, 0.447], ["O", "8c", 0.226, 0.1011, 0.9337], ["H", "8c", 0.1611, 0.5293, 0.4436], ["H", "8c", 0.2521, 0.6352, 0.4729]], "relaxed_in": "r²SCAN", "starting_structure": "a measured one from the Crystallography Open Database"}, "values": {"r²SCAN_gap_without_the_coupling_eV": 4.96, "r²SCAN_gap_with_the_coupling_eV": 4.96, "valence_top_at": "Γ", "conduction_bottom_at": "near k = (0.42, 0, 0)", "valence_spin_splitting_meV": 0, "valence_spin_splitting_coefficient_α_eV_Å": 0, "conduction_spin_splitting_meV": 0, "conduction_spin_splitting_coefficient_α_eV_Å": 0}, "ground_state": {"method": "r²SCAN", "program": "dft", "energy_above_hull_meV_per_atom": 0, "magnetic_order": "none"}, "notes_on_the_results": {"notes": ["Without the coupling, neither edge is a threefold level that lies clear of the other bands, so no split-off energy is given."]}, "run_times": {"this_property": ["r²SCAN+SOC single point with band energies (80 atoms, 12 k-points, with a search for the band edges over many further k-points): 62 s on 16 vCPUs (AMD EPYC)."]}}